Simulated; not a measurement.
{"formula": "CuSbTe2", "space_group": "Pnma", "property": "band gap", "method": {"name": "HSE06, without phonons or spin–orbit coupling, but for the values that name the coupling", "program": "dft", "known_error": "In our tests on 80 compounds of Cu or Ag, HSE06 missed the measured gap by 0.35 eV on average, and was usually too narrow."}, "notes": ["HSE06's band edges were sought on its k-mesh, at points where the ground state's bands lie at or near their edges, and where its own levels pointed to a narrower gap. So a place that symmetry doesn't fix is usually taken from those bands, and is only rough.", "The change that spin–orbit coupling makes to the gap is from HSE06 made self-consistent with it.", "Coordinates of k are in the reciprocal axes of the conventional cell."], "caution": "The crystal's structure or ground state is in some doubt; see the notes after the results.", "structure": {"cell": {"a": 6.811, "b": 4.259, "c": 15.766}, "sites": [["Cu", "4c", 0.2373, 0.25, 0.1723], ["Sb", "4c", 0.2788, 0.25, 0.9442], ["Te", "4c", 0.1106, 0.25, 0.3253], ["Te", "4c", 0.3765, 0.25, 0.5979]], "relaxed_in": "r²SCAN+rVV10", "starting_structure": "a calculated one from the Alexandria database"}, "values": {"band_gap_eV": 0.76, "gap_type": "indirect", "valence_top_at": "near k = (0, 0, 0.33)", "conduction_bottom_at": "near k = (0.5, 0.43, 0.46)", "least_direct_gap_eV": 1.06, "least_direct_gap_at": "near k = (0.25, 0, 0)", "band_gap_with_spin_orbit_eV": 0.63, "least_direct_gap_with_spin_orbit_eV": 0.83}, "ground_state": {"method": "r²SCAN+rVV10", "program": "dft", "energy_above_hull_meV_per_atom": 22, "band_gap_eV": 0.42, "band_gap_with_spin_orbit_eV": 0.33, "magnetic_order": "none"}, "notes_on_the_results": {"notes": ["The remaining notes are on the crystal's structure and ground state.", "Learned potentials relaxed some other structures of this formula and put them higher, and DFT didn't calculate them, so one may still be lower."]}, "run_times": {"this_property": ["HSE06 single point with band energies (16 atoms, 32 k-points, bands at 9 k-points): 37 s on 32 vCPUs (AMD EPYC).", "HSE06 single point with band energies (16 atoms, 8 k-points, bands at 3 k-points): 18 s on 16 vCPUs (AMD EPYC).", "HSE06 single point (16 atoms, 32 k-points): 23 s on 32 vCPUs (AMD EPYC).", "HSE06+SOC single point with band energies (16 atoms, 8 k-points, bands at 3 k-points): 91 s on 32 vCPUs (AMD EPYC).", "Together these used 85 vCPU-minutes."]}}